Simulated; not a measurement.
{"formula": "MnFePd6", "space_group": "P4/mmm", "property": "magnetic moments under pressure", "method": {"name": "r²SCAN, from cells of slightly less and more volume with the shape and atoms relaxed, at 0 K", "program": "dft", "known_error": "In our tests of r²SCAN on three strongly magnetic metals, the net moment's fall with pressure was within 12% of the measured one in two of them, but three times too small in YFe₂, and in 29 crystals whose d ln m/d ln V was 1 or more, another meta-GGA found no magnetic order in half, and typically differed by a factor of two in the rest."}, "notes": ["The remaining notes are on the crystal's structure and ground state.", "r²SCAN can give a metal moments that are too large, or that the real one lacks, and can choose the wrong order."], "values": {"log_moment_slope_with_log_volume": 0.18, "hydrostatic_bulk_modulus_GPa": 174}, "structure": {"cell": {"a": 3.88, "c": 7.751}, "sites": [["Mn", "1a", 0, 0, 0], ["Fe", "1b", 0, 0, 0.5], ["Pd", "1c", 0.5, 0.5, 0], ["Pd", "1d", 0.5, 0.5, 0.5], ["Pd", "4i", 0, 0.5, 0.2548]], "relaxed_in": "r²SCAN", "starting_structure": "a calculated one from the Materials Project"}, "ground_state": {"method": "r²SCAN", "program": "dft", "energy_above_hull_meV_per_atom": 0, "magnetic_order": "ferromagnetic"}, "notes_on_the_results": {"notes": ["With 2% less and more volume (steps of 0.02 in ln V), and the shape and atoms relaxed, in the same magnetic order, the pressure changes by +3.67 and −3.30 GPa, which is a bulk modulus of 174 GPa. Each 1% of volume changes a by 0.33% and c by 0.34%.", "The integral of the spin density's size, which is 1.27 μB per atom, changes by −0.36% when squeezed and by +0.35% when stretched, so d ln m/d ln V is 0.18. The net moment changes by −0.029 and +0.030 μB per formula unit."]}, "run_times": {"this_property": ["r²SCAN relaxation in a fixed cell, 5 runs (8 atoms, 810 k-points, spin-polarised): from 13 s (1 step) to 20 s (3 steps) on 16 vCPUs (AMD EPYC), summing to 80 s."]}}